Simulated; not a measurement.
{"formula": "CaYRh2Zn", "space_group": "Imm2", "property": "lattice thermal conductivity", "of": {"temperature_K": 300}, "method": {"name": "the phonons' Boltzmann equation with three-phonon, four-phonon and isotope scattering but none by electrons, and wave-like tunnelling between branches, on forces from r²SCAN", "program": "The DFT code, phono3py 4.13 and FourPhonon 1.3, with our own scripts for the force constants", "known_error": "In our test on six metals, against the lattice's part in published calculations that have the electrons' scattering, three came within 15% and three were about 2 to 4 times too high, and four carbides and nitrides that we checked for their high values were 4 to 9 times too high."}, "notes": ["The crystal is taken as perfectly ordered, and any mixing of its elements on one kind of site, as in a solid solution, would usually lower the conductivity, and greatly if their masses differ widely.", "The conductivity is a mean over directions, for the perfect lattice as it is at 0 K, whether or not that survives to this temperature.", "The force constants were fitted to the forces in 218 randomly displaced supercells, without the long-range forces of Born charges, which need a gap.", "In r²SCAN the crystal has no gap, or one of under 0.1 eV. Heat that electrons carry, which is most of a good metal's, is left out, and so is their scattering of phonons. In our test, InAs, InSb and black phosphorus, whose calculated gaps are under 0.1 eV, came within 13% of their measured conductivities. Cu, TiC and θ-TaN came within 15% of the lattice's part in published calculations that have that scattering, but W was 4 times as high. Al was about 2 to 3.5 times as high as published even without it.", "The strongest bonds set the cubic forces' share, which says little of a loosely held atom.", "The carriers' medians are weighted by the heat that each mode carries, and that of the free path needn't be the product of the other two. These medians follow whichever modes still carry the heat, so more scattering can raise them.", "Branches are counted from the lowest at each wavevector.", "The phonons' mesh has 2,618 wavevectors, and a listed mode's share of the heat is that of all its equivalent wavevectors together. The modes nearest Γ also stand for the longer waves that the mesh misses, so their shares, and those of the lowest frequencies, depend on the mesh.", "Tunnelling between branches is in the conductivity, and is left out of the shares of the heat and of the medians. Tunnelling isn't calculated again for any figure in grains, with one isotope or without four-phonon scattering.", "The grains' walls are taken to scatter every phonon.", "The heat capacity and the diffusivity too are the vibrations' alone.", "The supercells' electrons are smeared by 0.2 eV, which weakens any anomaly that comes from the Fermi surface.", "Wavevectors q are in the reciprocal axes of the conventional cell."], "values": {"conductivity_W_per_m_K": 3.3, "conductivity_by_axis_W_per_m_K": {"a": 3.9, "b": 3.1, "c": 3.0}, "isotopically_pure_conductivity_W_per_m_K": 3.3, "conductivity_in_100_nm_grains_W_per_m_K": 2.5, "lattice_thermal_diffusivity_mm2_per_s": 1.6, "isochoric_heat_capacity_MJ_per_m3_K": 2.01, "heat_carriers": {"median_free_path_nm": 19, "median_speed_km_per_s": 2.1, "median_lifetime_ps": 7.8, "percent_of_heat_capacity_that_carries_half_the_heat": 1.8}, "frequency_below_which_heat_is_carried_cm-1": {"50%": 56, "90%": 114}, "percent_of_heat_by_frequency_cm-1": {"0 to 20": 9, "20 to 40": 22, "40 to 60": 24, "60 to 80": 19, "80 to 100": 9, "100 to 120": 9, "120 to 140": 3, "over 140": 5}, "percent_of_heat_by_branch": {"1": 23, "2": 27, "3": 29, "4": 4, "5": 3, "6": 2, "7 to 15": 11}, "modes_that_carry_the_most_heat": [{"branch": 3, "at": "q = (1/17, 1/11, 1/7)", "equivalent_wavevectors": 8, "frequency_cm-1": 41, "speed_km_per_s": 4.3, "lifetime_ps": 18, "percent_of_heat": 1.9}, {"branch": 3, "at": "q = (1/17, 1/11, 0)", "equivalent_wavevectors": 4, "frequency_cm-1": 35, "speed_km_per_s": 4.8, "lifetime_ps": 24, "percent_of_heat": 1.7}, {"branch": 3, "at": "q = (0, 1/11, 1/7)", "equivalent_wavevectors": 4, "frequency_cm-1": 32, "speed_km_per_s": 4.1, "lifetime_ps": 31, "percent_of_heat": 1.7}, {"branch": 3, "at": "q = (1/17, 0, 1/7)", "equivalent_wavevectors": 4, "frequency_cm-1": 34, "speed_km_per_s": 4.3, "lifetime_ps": 26, "percent_of_heat": 1.6}, {"branch": 3, "at": "q = (0, 1/11, 0)", "equivalent_wavevectors": 2, "frequency_cm-1": 25, "speed_km_per_s": 4.8, "lifetime_ps": 35, "percent_of_heat": 1.5}, {"branch": 3, "at": "q = (0, 0, 1/7)", "equivalent_wavevectors": 2, "frequency_cm-1": 26, "speed_km_per_s": 4.5, "lifetime_ps": 30, "percent_of_heat": 1.3}, {"branch": 3, "at": "q = (1/17, 0, 0)", "equivalent_wavevectors": 2, "frequency_cm-1": 22, "speed_km_per_s": 4.6, "lifetime_ps": 35, "percent_of_heat": 1.2}, {"branch": 1, "at": "q = (1/17, 0, 0)", "equivalent_wavevectors": 2, "frequency_cm-1": 11, "speed_km_per_s": 2.3, "lifetime_ps": 110, "percent_of_heat": 0.9}], "heat_capacity_weighted_anharmonic_linewidth_percent_of_frequency": 1.5, "cubic_forces_at_classical_thermal_displacements_percent_of_harmonic": 21, "four_phonon_percent_of_heat_carrying_phonons_scattering": 7, "tunnelling_percent_of_conductivity": 3}, "structure": {"cell": {"a": 4.079, "b": 5.812, "c": 8.358}, "sites": [["Ca", "2a", 0, 0, 0], ["Y", "2a", 0, 0, 0.4049], ["Rh", "4d", 0, 0.2648, 0.7062], ["Zn", "2b", 0, 0.5, 0.2073]], "relaxed_in": "r²SCAN", "starting_structure": "a calculated one from the Open Quantum Materials Database"}, "ground_state": {"method": "r²SCAN", "program": "dft", "energy_above_hull_meV_per_atom": 0, "magnetic_order": "none"}, "notes_on_the_results": {"notes": ["The conductivity would be 8% higher without four-phonon scattering, and unchanged in the relaxation-time approximation.", "Our own correction for the longest sound waves, which phono3py's mesh samples poorly, gives 8% of the conductivity.", "A separate calculation of its harmonic spectrum, by frozen waves, found no imaginary mode at its own wavevectors."]}, "run_times": {"this_property": ["Drawing of randomly displaced supercells: 1 s on 4 vCPUs (Intel Xeon).", "r²SCAN single point, 222 runs: from 18 s (20 atoms, 45 k-points) to 2.5 min (30 atoms, 80 k-points) on 16 vCPUs, summing to 2.8 h.", "phono3py and FourPhonon, phonon Boltzmann transport with three-phonon scattering and randomly sampled four-phonon processes, after a fit of force constants to given forces (5 atoms, 2,618 three-phonon q-points): 5.3 min on 16 vCPUs (AMD EPYC).", "Together these used 46 vCPU-hours."]}}